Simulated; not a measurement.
{"formula": "Ca4Pt2AgAu", "space_group": "R-3m", "property": "relaxed structure and formation energy", "method": {"name": "r²SCAN", "program": "our DFT code", "known_error": "On alloys and other crystals with few anions or none in our tests, it missed measured formation enthalpies by 0.05 eV per atom and volumes by 1.5% on average. Its competing phases and elements may have used any of our builds. Put on one zero, their energies agreed within 0.13 meV per atom in nine of ten, but about one magnetic run in fifty ended in another state."}, "notes": ["A learned potential took the relaxation's first steps, and DFT finished it. No distortion of lower symmetry was looked for, except any that an order of spins or orbitals brings, so the crystal may be unstable against one.", "The values with spin–orbit coupling rest on a further run, with no atom moved. All the others leave it out. In our tests on six compounds, our DFT code and VASP differed by 0.01 eV per atom on average in the coupling's effect on the formation energy.", "The hull is built from a list of measured and predicted phases of these elements, in the same method. Most of those were relaxed by a learned potential and then loosely by DFT, which in a few left the potential's cell as it was.", "In our tests the cohesive energies of 22 transition metals missed by 0.4 eV per atom on average, and a compound carries its elements' errors in proportion.", "The states at the Fermi level are averaged over about 0.1 eV.", "A label such as Ca1 counts that element's sites, in the structure's order.", "The formation energy is relative to fcc Ca, fcc Pt, fcc Ag and fcc Au.", "Our list of phases has no other structure of this formula, so none was compared."], "values": {"formation_energy_eV_per_atom": -0.767, "energy_above_hull_meV_per_atom": 37, "cohesive_energy_eV_per_atom": 4.02, "band_gap_eV": 0.0, "states_at_fermi_level_per_eV_per_atom": 0.5, "unenhanced_sommerfeld_coefficient_mJ_per_K2_per_mol_of_atoms": 1.17, "density_g_per_cm3": 7.97, "volume_Å3_per_atom": 22.28, "magnetic_order": "none", "formation_energy_with_spin_orbit_eV_per_atom": -0.737, "band_gap_with_spin_orbit_eV": 0.0, "states_at_fermi_level_with_spin_orbit_per_eV_per_atom": 0.5, "dimensions_of_bonding": 3, "is_polar": false, "nearest_neighbours_Å": {"Ca–Au": 3.04, "Ca–Pt": 3.04, "Ca–Ag": 3.08}, "neighbours": {"Ca1": "3 Au at 3.06 Å, 4 Pt (3 at 3.10 and 1 at 3.11 Å), 1 Ag at 3.11 Å and 6 Ca (3 at 3.51 and 3 at 3.54 Å)", "Ca2": "4 Pt at 3.04 Å, 1 Au at 3.04 Å, 3 Ag at 3.08 Å and 6 Ca (3 at 3.54 and 3 at 3.59 Å)", "Pt": "8 Ca (4 at 3.04, 3 at 3.10 and 1 at 3.11 Å), 3 Ag at 3.51 Å and 3 Au at 3.58 Å", "Ag": "8 Ca (6 at 3.08 and 2 at 3.11 Å) and 6 Pt at 3.51 Å", "Au": "8 Ca (2 at 3.04 and 6 at 3.06 Å) and 6 Pt at 3.58 Å"}, "lowest_mixture_of_other_formulas": [{"formula": "Ca2PtAg", "space_group": "P2_1/m", "share_of_atoms": 0.5, "formation_energy_eV_per_atom": -0.675, "structure_is_from": "Alexandria"}, {"formula": "Ca2PtAu", "space_group": "P2_1/m", "share_of_atoms": 0.5, "formation_energy_eV_per_atom": -0.933, "structure_is_from": "Alexandria"}], "energy_above_that_mixture_meV_per_atom": 37}, "structure": {"cell": {"a": 5.01, "c": 24.593}, "sites": [["Ca", "6c", 0, 0, 0.1264], ["Ca", "6c", 0, 0, 0.3764], ["Pt", "6c", 0, 0, 0.2527], ["Ag", "3a", 0, 0, 0], ["Au", "3b", 0, 0, 0.5]], "relaxed_in": "r²SCAN", "before_relaxation": {"source": "a calculated one from the Alexandria database", "space_group": "R-3m", "cell": {"a": 5.066, "c": 24.719}, "sites": [["Ca", "6c", 0, 0, 0.1264], ["Ca", "6c", 0, 0, 0.3763], ["Pt", "6c", 0, 0, 0.2523], ["Ag", "3a", 0, 0, 0], ["Au", "3b", 0, 0, 0.5]]}}, "notes_on_the_results": {"notes": ["No lower state came from starting with parallel or opposed spins."]}, "run_times": {"relaxation_and_ground_state": ["The learned potential PET-MAD, first guess at the structure, which DFT may not use (8 atoms): 11 s on 4 vCPUs (Intel Xeon).", "Our DFT code, r²SCAN single point, 11 runs: from 4 s (8 atoms, 196 k-points, light settings) to 21 s (8 atoms, 196 k-points, spin-polarised, light settings) on 4 vCPUs (AMD EPYC), summing to 1.9 min.", "Our DFT code, r²SCAN relaxation (8 atoms, 256 k-points, 4 steps): 10 s on 16 vCPUs (Intel Xeon).", "Our DFT code, r²SCAN single point with band energies (8 atoms, 256 k-points, bands at 150 k-points): 9 s on 16 vCPUs (Intel Xeon).", "Our DFT code, r²SCAN single point with density of states (8 atoms, 108 k-points, 864-point k-mesh for the density of states): 10 s on 4 vCPUs (AMD EPYC).", "Our DFT code, r²SCAN+SOC single point with density of states (8 atoms, 108 k-points, 864-point k-mesh for the density of states): 18 s on 16 vCPUs (Intel Xeon).", "Together these used 19 vCPU-minutes."]}}